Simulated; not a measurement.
{"formula": "SrBi2O6", "space_group": "P-31m", "property": "point defect", "of": {"defect": "interstitial H"}, "method": {"name": "HSE06 supercell at one k-point, with the atoms held where r²SCAN left them after a search in PBEsol, and corrected for its size", "program": "VASP 6.6.1, with our DFT code for the band gap and the permittivities, and pydefect 0.10.1 for the correction", "known_error": "Hydrogen's levels were 0.09 eV from measured ones on average in eight semiconductors."}, "notes": ["Charges from +1 to −1 were calculated, in a supercell of 54 atoms whose images lie 9.6 Å apart. There, at one mean-value k-point, away from Γ, VASP relaxed ten defect structures with PBEsol, and then, with r²SCAN, the best at each charge that the defect held. A relaxation stops, often at its first step in the second functional, once it is predicted to gain under 4 meV more in the first or 8 meV in the second, and that gain is counted. One that runs out of steps may have up to 50 meV left. The size correction (after Kumagai and Oba) uses a static permittivity of 7.7 to 12.4 by axis.", "Only its likeliest places were calculated, so a lower one may have been missed. Only the nearest neighbours are listed, so longer bonds may be left out.", "In such a compound of Bi, HSE06's gap may be too wide as well as too narrow, and the levels' depths err with it.", "The remaining notes are on the crystal's structure and ground state.", "The gap in r²SCAN is typically 20 to 30% too narrow, by our tests."], "caution": "Some of these results are doubtful; see the notes after them.", "structure": {"cell": {"a": 5.571, "c": 5.369}, "sites": [["Sr", "1a", 0, 0, 0], ["Bi", "2d", "1/3", "2/3", 0.5], ["O", "6k", 0.3706, 0, 0.2831]], "relaxed_in": "r²SCAN", "starting_structure": "a measured one from the Crystallography Open Database"}, "values": {"host_band_gap_eV": 2.77, "stable_charges": [1, 0], "further_charges_may_be_stable": true, "transition_levels": [{"charges": "+1/0", "above_valence_band_eV": null, "below_conduction_band_eV": null}]}, "ground_state": {"method": "r²SCAN", "program": "our DFT code", "energy_above_hull_meV_per_atom": 21, "magnetic_order": "none"}, "notes_on_the_results": {"notes": ["VASP then ran HSE06 on two of the defect's structures and on the perfect cell, with the atoms held. Those are the states that were stable in r²SCAN or might become so, and the hybrid hasn't tested any other charge. The valence-band top is the perfect cell's highest level, moved by r²SCAN's step from its k-point to the true top, and the gap of 2.8 eV is HSE06's by our DFT code. These values leave out spin–orbit coupling, which widens the ground state's gap by 0.04 eV.", "As the Fermi level rises through the gap, the defect's charge goes from +1 to 0. (+1/0) isn't settled: at a charge of 0, the search for a trapped electron found only one that has at most a quarter of its orbital on any one atom, and whose depth this method can't give. Such a carrier can still be a small polaron that one atom shares with its neighbours. By r²SCAN or r²SCAN+rVV10, with the self-interaction taken out, most that we examined had over two thirds of their orbital on seven atoms. It isn't known whether the defect can turn negative.", "Counting from the valence-band top, the study from r²SCAN's energies, in the same gap, has (+1/0) not settled.", "At a charge of +1, it has 1 O at 1.02 Å.", "In HSE06 some of the charge is in a band at a charge of 0, so that state is left out.", "These further numbers aren't settled. A state at a charge of 0 isn't counted, since some of the charge is in a band. If it is counted, then by HSE06's own states, at +1 and 0, (+1/0) lies 0.17 eV inside the conduction band. The energy of an electron in a wide orbital depends on the cell. At its one k-point, the perfect crystal's lowest empty level lies 0.45 eV above the conduction-band bottom, and the electron gains up to 0.15 eV by exchange with itself.", "The remaining notes are on the crystal's structure and ground state.", "Learned potentials relaxed some other structures of this formula and put them higher, and DFT didn't calculate them, so one may still be lower."]}, "run_times": {"this_property": ["Our DFT code, r²SCAN single point (9 atoms, 80 k-points): 3 s on 4 vCPUs (AMD EPYC 9R45).", "Our DFT code, HSE06 single point with band energies (9 atoms, 80 k-points, bands at 1 k-point): 21 s on 16 vCPUs (AMD EPYC).", "Our DFT code, r²SCAN single point with band energies (9 atoms, 150 k-points, bands at 4 k-points): 7 s on 4 vCPUs (AMD EPYC).", "Our DFT code, r²SCAN DFPT Γ-point phonons, permittivity and Born charges with their ground state (9 atoms, 5×5×5 k-mesh, further k-points of its own for the field's response): 19 s on 16 vCPUs (AMD EPYC).", "pydefect, finite-size charge corrections, 16 runs: 2 to 3 s each on 4 vCPUs, summing to 38 s.", "Its runs, timed or not, include those on the perfect crystal, and the semilocal search for the defect's structures."]}}